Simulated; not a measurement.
{"formula": "Ba2VOF6", "space_group": "Cc", "property": "piezoelectric response", "method": {"name": "r²SCAN+U (U = 1 eV on V), from the Berry phases and stresses of strained cells, the Born charges and the vibrations at Γ, at 0 K, with those charges from Berry phases, and with the electronic permittivity in HSE06, in its magnetic order", "program": "dft", "known_error": "In our tests of r²SCAN on three crystals like wurtzite, d₃₃ was 2 to 20% from the measured one, and a soft crystal's coefficients, or those whose electrons' and atoms' parts largely cancel, can be much further off; none of those tests was on a magnet."}, "notes": ["Perturbation theory here doesn't take r²SCAN with spin, so the electronic permittivity, on which k² and g rest in part, is HSE06's. In our tests HSE06's electronic permittivity was 5% below the measured one in MnO, and 7 to 25% below PBEsol+U's in four oxides.", "The coefficients are the independent ones of one domain, in Voigt's notation, with x along a and y in the plane of a and b. e is for a held strain, and d for a free crystal. Both change sign in the inverted crystal.", "The remaining notes are on the crystal's structure and ground state.", "In our tests on five chlorides and bromides, the gap in r²SCAN with a U was up to 1.5 eV too narrow. We have tested no fluoride, whose gap may be several eV too narrow.", "r²SCAN+U can choose the wrong magnetic order, or give one to a crystal that really has none.", "A U can give moments to a compound with one d electron that really has none, as it does the metal SrVO₃, and VO₂, whose ions really pair."], "caution": "The crystal's structure or ground state is in some doubt; see the notes after the results.", "values": {"largest_longitudinal_e_C_per_m2": 0.82, "largest_longitudinal_d_pC_per_N": 9.5, "largest_shear_d_pC_per_N": 11.5, "size_of_hydrostatic_d_pC_per_N": 3.0, "largest_longitudinal_g_mV_m_per_N": 92.8, "largest_thickness_coupling_k2_percent": 5.6, "largest_shear_thickness_coupling_k2_percent": 4.0, "largest_clamped_film_e31f_C_per_m2": 0.38, "largest_harvesting_figure_GPa": 1.6, "e_C_per_m2": {"e11": -0.05, "e12": -0.04, "e13": -0.41, "e15": 0.15, "e24": -0.07, "e26": -0.03, "e31": 0.11, "e32": -0.06, "e33": 0.53, "e35": -0.3}, "d_pC_per_N": {"d11": 1.3, "d12": 1.0, "d13": -4.5, "d15": 4.4, "d24": -2.0, "d26": -0.9, "d31": -1.0, "d32": -2.9, "d33": 6.0, "d35": -8.7}, "elastic_constants_GPa": {"C11": 101, "C12": 43.5, "C13": 40.3, "C22": 96.9, "C23": 48.3, "C33": 109, "C44": 32.5, "C55": 30.2, "C66": 31.7, "C15": -11.3, "C25": 2.8, "C35": -6.1, "C46": 1.3}}, "structure": {"cell": {"a": 11.385, "b": 9.262, "c": 7.188, "beta": 126.37}, "sites": [["Ba", "4a", 0, 0.1222, 0], ["Ba", "4a", 0.1999, 0.3298, 0.657], ["V", "4a", 0.373, 0.0089, 0.5729], ["O", "4a", 0.3693, 0.0583, 0.7896], ["F", "4a", 0.0551, 0.4092, 0.173], ["F", "4a", 0.1864, 0.0867, 0.8867], ["F", "4a", 0.2799, 0.1827, 0.3917], ["F", "4a", 0.3153, 0.46, 0.0501], ["F", "4a", 0.4699, 0.1702, 0.1962], ["F", "4a", 0.4997, 0.3513, 0.8714]], "relaxed_in": "r²SCAN+U (U = 1 eV on V)", "starting_structure": "a guess, made by putting other elements into another crystal's structure, and relaxing or resizing it with learned potentials"}, "ground_state": {"method": "r²SCAN+U", "program": "dft", "energy_above_hull_meV_per_atom": 0, "magnetic_order": "ferromagnetic", "kind_of_order_is_decided_in_this_method": false}, "notes_on_the_results": {"notes": ["The longitudinal e is largest in size along (x, y, z) = (−0.47, 0.00, 0.88), at +0.82 C/m². Of that, −0.10 comes from the electrons with the atoms held, and +0.92 from the atoms' shifts, to which the vibration at 807 cm⁻¹ (82% O and 17% V, by kinetic energy) gives +0.67.", "A plate's most nearly longitudinal thickness vibration has a coupling k² of up to 5.6%, with the plate's normal along (x, y, z) = (−0.46, 0.00, 0.89). Along it, the static permittivity with the cell held is 10.7, and the stiffness against stretching is 118 GPa. A shear thickness vibration's k² is up to 4.0%, with the normal along (x, y, z) = (−0.89, 0.00, 0.46). Its motion is along (x, y, z) = (0.52, 0.00, 0.85), with an e of 0.33 C/m² in size and a stiffness at zero field of 29.0 GPa. The static permittivity along that normal is 10.3.", "In a film that its substrate holds in the plane, the transverse coefficient e₃₁,f, which is the charge on its faces for a stretch in the plane, is up to 0.38 C/m² in size, with the film's normal along a. With that normal, e₃₁,f is −0.38 C/m² for a stretch along (x, y, z) = (0.00, 0.00, 1.00), against −0.06 for one across that. Of the −0.38, +0.08 comes from the electrons with the atoms held, and −0.46 from the atoms' shifts. The harvesting figure e₃₁,f²/ε is up to 1.6 GPa, with the normal along a, where the film's relative permittivity is 10.3.", "In size, the largest longitudinal d is 9.5 pC/N, along (x, y, z) = (−0.44, 0.00, 0.90). The largest voltage coefficient g of a plate with electrodes on its faces, which is d over the free crystal's permittivity, both along its normal, is 92.8 mV m/N, along (x, y, z) = (−0.45, 0.00, 0.89). The largest shear coefficient of any cut is 11.5 pC/N in size, with the field along (x, y, z) = (−0.87, 0.00, 0.50), and the shear in a plane that contains the field. The hydrostatic coefficient, which is the polarisation that an equal pressure on all sides gives, is 3.0 pC/N in size.", "For comparison, the crystal was relaxed again and calculated wholly in PBEsol, with a U of 2.4 eV on V. Its volume there is 2.0% smaller. Its gap on the k-mesh is then 1.66 eV. That gives a largest longitudinal e of 0.93 C/m² and d of 11.0 pC/N. That relaxation, and any run in PBEsol with phonons or Berry phases, count in this record's times, but not in its values.", "The remaining notes are on the crystal's structure and ground state.", "The magnetic order is undecided, since the lowest states are too close to rank with confidence."]}, "run_times": {"this_property": ["r²SCAN+U finite-difference Γ-point phonons with their ground state (20 atoms, 45 k-points, spin-polarised): 8.3 min on 16 vCPUs (AMD EPYC).", "r²SCAN+U single point with Berry-phase polarisation, 70 runs (20 atoms, spin-polarised): from 14 s (4×4×4 k-mesh) to 54 s (5×5×5 k-mesh) on 16 vCPUs, summing to 31 min.", "HSE06 single point (20 atoms, 18 k-points, spin-polarised): 3.2 min on 16 vCPUs (AMD EPYC).", "HSE06 DFPT permittivity and Born charges with their ground state (20 atoms, 18 k-points, further k-points of its own for the field's response, spin-polarised): 4.5 min on 32 vCPUs (AMD EPYC).", "PBEsol+U single point, 4 runs (20 atoms, spin-polarised): from 16 s (18 k-points, light settings) to 22 s (32 k-points) on 4 vCPUs (AMD EPYC), summing to 75 s.", "PBEsol+U single point (20 atoms, 140 k-points, spin-polarised): 25 s on 16 vCPUs (AMD EPYC).", "PBEsol+U search for the lowest filling of the orbitals, 2 runs (20 atoms, 2×2×2 k-mesh, spin-polarised, light settings): 10 to 20 s each on 4 vCPUs (AMD EPYC).", "PBEsol+U relaxation (20 atoms, 32 k-points, spin-polarised, 7 steps): 20 s on 16 vCPUs (AMD EPYC).", "PBEsol+U single point with band energies, 2 runs (20 atoms, 140 k-points, spin-polarised): 25 s (bands at 13 k-points) and 37 s (bands at 77 k-points) on 16 vCPUs (AMD EPYC).", "PBEsol+U DFPT Γ-point phonons, permittivity and Born charges with their ground state (20 atoms, 60 k-points, further k-points of its own for the field's response, spin-polarised): 2.9 min on 16 vCPUs (AMD EPYC).", "PBEsol+U single point with Berry-phase polarisation, 9 runs (20 atoms, 5×5×5 k-mesh, spin-polarised): 20 to 35 s each on 16 vCPUs (AMD EPYC), summing to 4.0 min.", "Together these used 16 vCPU-hours."]}}